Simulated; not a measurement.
{"material": "P4/mmm CoPt(001) on Pnma SrRuO₃(010)", "family": "joints between two conductors", "design": {"substrate": "SrRuO3", "film": "CoPt", "fit": 1}, "method": "One abrupt interface between two stoichiometric slabs in vacuum, at 0 K, with the film strained to the substrate. Indices are on the axes of each space group's standard setting. Each crystal was relaxed beforehand in r²SCAN+rVV10 in VASP. The learned potential PET-MAD ranked its faces and endings, and with D3 chose the arrangement, and but for magnetic metals and some other magnets set the film's thinning and inner displacements and each slab's far face, which DFT holds as they are. r²SCAN+rVV10 in our DFT code (PAW, 480 eV, dipole correction) relaxed up to 6 Å on each side of the interface, and the same atoms of each slab alone, for up to three pairs of endings. The values are those of the pair with the highest work of separation less the cost of its two cuts, which is the potential's less what the bare slabs gain in DFT.", "check_against_measurements": {"summary": "The works were compared with published values for 30 pairs. The 6 pairs of solid elements, whose values rest on estimated surface energies, were 0.27 J/m² off (root mean square), but the 24 of a metal on a carbide, nitride or boride, mostly measured as liquid drops and then raised by 28% (the median by which the solid metals' calculated surface energies exceed their liquids' measured surface tensions), were 1.3 J/m² too high on average, and their differences hardly beat predicting none (1.15 against 1.26 J/m²). The work functions of 41 faces, nearly all of elements, were 0.31 eV off, and 0.11 eV too low on average. Works between other compounds, and the distance, are unchecked. About a fifth of the library was added after this comparison: most of its magnets, ordered alloys and semimetals, every crystal of over 24 atoms, and those with Pr, Nd or a noble gas.", "properties": {"work of separation": {"bar": "missed, with an error in a change of 1.18 J/m², against a bar of 0.45 and 1.44 for predicting no change", "least_change_taken_as_resolved": "1.45 J/m²"}, "contact potential": {"bar": "missed, with an error in a change of 0.41 eV, against a bar of 0.30 and 0.82 for predicting no change", "least_change_taken_as_resolved": "0.45 eV"}}}, "warnings": ["Nothing tests how far the two crystals would react in time, or whether this interface could be grown. Other faces, endings or oxygen contents can give very different values."], "substrate": {"formula": "SrRuO3", "space_group": "Pnma", "lattice_lengths_A": [5.531, 7.848, 5.568], "face": "(010)", "cells_in_the_ending": 1, "outer_planes_before_relaxing": "Ru₂O₂, O₂ at 0.5 Å, Sr₂O₂ at 2.2 Å", "on_the_relaxed_bare_face": "each element's outermost atom lies at a depth of 0.0 Å for O, 0.3 Å for Ru and 2.1 Å for Sr", "bare_work_function_eV": 4.78}, "film": {"formula": "CoPt", "space_group": "P4/mmm", "lattice_lengths_A": [2.672, 2.672, 3.711], "face": "(001)", "cells_in_the_ending": 1, "outer_planes_before_relaxing": "Co, Pt at 1.9 Å", "on_the_relaxed_bare_face": "each element's outermost atom lies at a depth of 0.0 Å for Co and 1.7 Å for Pt", "note": "The lattice lengths are the unstrained crystal's, and the bare levels the strained film's.", "bare_work_function_eV": 4.38}, "fit": "4 cells of CoPt(001) on 1 of SrRuO₃(010), with [010] along [100], in 30.8 Å² and 62 atoms; the film is strained by +4.2% and +3.5% in the plane and −4.2% along its normal", "values": {"work_of_separation_J_per_m2": 4.05, "shortest_distance_across_A": 1.86, "contact_potential_eV": -0.39}, "standard_errors": {}, "definitions": {"work_of_separation_J_per_m2": "The energy to part the interface into two relaxed slabs, with the film still strained.", "shortest_distance_across_A": "The shortest distance between an atom of the substrate and one of the film.", "contact_potential_eV": "The film's work function less the substrate's, on the bare faces that join."}, "search": ["the learned potential PET-MAD, with D3's dispersion, relaxed 32 placings of 4 pairs of endings, and has a work of separation of 4.10 J/m² for this one", "SrRuO₃ ends, before relaxing and in one cell of its face, in Ru₂O₂, O₂ at 0.5 Å, Sr₂O₂ at 2.2 Å", "CoPt ends, before relaxing and in one cell of its face, in Co, Pt at 1.9 Å", "the potential has no spin, and was given Ni in place of Co", "in the search, ferromagnetic SrRuO₃ kept its bulk's structure throughout", "in the search, ferromagnetic CoPt kept its bulk's structure throughout"], "other_endings": [], "bonding": "shortest distance across 1.86 Å (Co–O, the film's atom first); contacts within 1.17 times their covalent radii and 0.7 Å of both atoms' shortest: Co–O 13.0 per nm² at 1.86–1.95 Å, Co–Ru 13.0 per nm² at 2.59–2.62 Å", "structure": {"cell_A": [[5.532, 0.0, 0.0], [0.0, 5.568, 0.0], [0.0, 0.0, 38.4]], "symbols": "Sr Sr O O O O Ru Ru O O Sr Sr O O O O Ru Ru O O Sr Sr O O O O Ru Ru O O Pt Co Pt Co Pt Co Pt Co Pt Co Pt Co Pt Co Pt Co Pt Co Pt Co Pt Co Pt Co Pt Co Pt Co Pt Co Pt Co", "substrate_atoms": 30, "positions_from_the_learned_potential_A": [[5.41, 2.77, 7.12], [2.64, 0.02, 7.12], [2.79, 3.09, 7.12], [0.02, 5.26, 7.12], [3.99, 1.23, 8.86], [1.22, 1.55, 8.86], [0.0, 0.0, 9.09], [2.77, 2.78, 9.09], [1.54, 4.34, 9.31], [4.31, 4.01, 9.31], [0.12, 2.8, 11.05], [2.89, 5.55, 11.05], [2.75, 2.48, 11.05], [5.51, 0.31, 11.05], [4.31, 4.01, 12.78], [1.54, 4.34, 12.78], [2.77, 2.78, 13.01], [0.0, 0.0, 13.01], [1.22, 1.55, 13.23], [3.99, 1.23, 13.23], [5.41, 2.77, 14.97], [2.64, 0.02, 14.97], [2.79, 3.09, 14.97], [0.02, 5.26, 14.97], [3.99, 1.23, 16.71], [1.22, 1.55, 16.71], [0.0, 0.0, 16.93], [2.77, 2.78, 16.93], [1.54, 4.34, 17.16], [4.31, 4.01, 17.16], [5.34, 2.78, 31.28], [3.96, 4.17, 29.5], [5.34, 2.78, 27.72], [3.96, 4.17, 25.95], [5.34, 2.78, 24.17], [3.96, 4.17, 22.39], [5.34, 2.78, 20.62], [3.96, 4.17, 18.84], [2.58, 2.78, 31.28], [1.19, 4.17, 29.5], [2.58, 2.78, 27.72], [1.19, 4.17, 25.95], [2.58, 2.78, 24.17], [1.19, 4.17, 22.39], [2.58, 2.78, 20.62], [1.19, 4.17, 18.84], [5.34, 5.57, 31.28], [3.96, 1.39, 29.5], [5.34, 5.57, 27.72], [3.96, 1.39, 25.95], [5.34, 5.57, 24.17], [3.96, 1.39, 22.39], [5.34, 5.57, 20.62], [3.96, 1.39, 18.84], [2.58, 5.57, 31.28], [1.19, 1.39, 29.5], [2.58, 5.57, 27.72], [1.19, 1.39, 25.95], [2.58, 5.57, 24.17], [1.19, 1.39, 22.39], [2.58, 5.57, 20.62], [1.19, 1.39, 18.84]], "relaxed_positions_A": [[5.41, 2.77, 7.12], [2.64, 0.02, 7.12], [2.79, 3.09, 7.12], [0.02, 5.26, 7.12], [3.99, 1.23, 8.86], [1.22, 1.55, 8.86], [0.0, 0.0, 9.09], [2.77, 2.78, 9.09], [1.54, 4.34, 9.31], [4.31, 4.01, 9.31], [0.12, 2.8, 11.05], [2.89, 5.55, 11.05], [2.75, 2.48, 11.05], [5.51, 0.31, 11.05], [4.31, 4.0, 12.79], [1.54, 4.35, 12.79], [2.75, 2.78, 13.0], [-0.02, 0.01, 13.0], [1.18, 1.58, 13.22], [3.95, 1.21, 13.21], [5.39, 2.79, 14.99], [2.62, 0.0, 14.98], [2.75, 3.04, 14.94], [-0.02, 5.32, 14.94], [3.86, 1.19, 16.83], [1.1, 1.6, 16.86], [-0.08, 0.0, 17.07], [2.68, 2.79, 17.06], [1.54, 4.41, 17.02], [4.31, 3.94, 17.04], [5.39, 2.78, 31.23], [4.01, 4.17, 29.45], [5.39, 2.78, 27.68], [4.01, 4.17, 25.9], [5.39, 2.78, 24.12], [4.01, 4.17, 22.36], [5.41, 2.78, 20.55], [4.08, 4.17, 18.87], [2.62, 2.78, 31.23], [1.24, 4.17, 29.45], [2.62, 2.78, 27.68], [1.24, 4.17, 25.9], [2.62, 2.78, 24.12], [1.23, 4.15, 22.34], [2.65, 2.76, 20.53], [1.31, 4.21, 18.88], [5.39, 5.56, 31.23], [4.01, 1.39, 29.45], [5.39, 5.56, 27.68], [4.01, 1.39, 25.9], [5.39, 5.56, 24.12], [4.01, 1.4, 22.35], [5.41, 5.6, 20.54], [3.93, 1.29, 18.78], [2.62, 5.56, 31.23], [1.24, 1.39, 29.45], [2.62, 5.56, 27.68], [1.24, 1.39, 25.9], [2.62, 5.56, 24.12], [1.24, 1.4, 22.37], [2.64, 5.57, 20.61], [1.24, 1.44, 18.76]], "largest_force_eV_per_A": 0.055}, "run_times": ["structure search with the learned potential PET-MAD and D3 (62 atoms): 67 s on 16 vCPUs (Intel Xeon).", "r²SCAN+rVV10 relaxation of a slab in our DFT code, 2 runs (30 to 62 atoms): 76 to 1,681 s each on 16 vCPUs (AMD EPYC, Intel Xeon).", "r²SCAN+rVV10 single point of a slab in our DFT code, 3 runs (30 to 62 atoms): 82 to 1,202 s each on 16 vCPUs (Intel Xeon).", "r²SCAN+rVV10 relaxation of a slab in our DFT code (32 atoms): 373 s on 16 vCPUs (Intel Xeon)."]}